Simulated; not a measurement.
{"film": "amorphous Ga–Zn oxide (Ga:Zn = 5:1)", "defect": "an oxygen vacancy", "method": "Plane-wave PAW DFT in VASP 6.6.1, with the potentials In_d, Ga_d_GW, Zn, O and H, at 450 eV, in a periodic amorphous cell of about 72 metal atoms, made self-consistent at the one k-point (¼, ¼, ¼). Each run begins with a rough one in PBEsol, which in a charged cell gives a BRMIX warning, as it starts from neutral atoms. Every run is a single point at a structure that r²SCAN relaxed in our DFT code, in a cell that a learned potential had quenched. A defect's structure is a minimum from a search about one site. It needn't be the lowest there, nor its charge the stable one. The cell has one defect for about 100 O, and a uniform background cancels any charge. Its O are matched to the perfect film's by the least movement, which also names any vacant site, and a distance from the defect is from the nearest of that site and its H. r²SCAN and LAK are meta-GGAs, and HSE06 is a screened hybrid. A hyperfine coupling, as ESR or ENDOR sees it, is between the cell's one unpaired electron and a nucleus, with the atoms at rest, scalar relativity and no spin–orbit coupling. It has an isotropic (Fermi contact) part and a dipolar one, and its principal values include both. The core's polarisation is included for O, and left out for the metals. The nuclear g-factors are 5.586 for ¹H, −0.758 for ¹⁷O, 1.231 for ¹¹⁵In, 1.344 for ⁶⁹Ga and 0.350 for ⁶⁷Zn, from PySCF's table. An atom's spin is that within its own sphere, so the atoms' spins add up to less than one, and H's small sphere holds only about 37% of a neutral H atom's. The spread is the share of the atoms over which the spin lies, by the participation ratio of their spins' sizes. The pattern's standard deviation is that in field of all the ESR lines together, resolved splittings included, from the couplings of all the cell's In, Ga and H, taken as those isotopes, over all directions, at a g of 2 and in a much greater field. It isn't one line's width, and where one nucleus gives most of it, ESR may see separate lines. In, Ga and Zn count as bonded to O within 2.65, 2.35 and 2.5 Å, and to H within 2.45, 2.2 and 2.25, and H to O within 1.3.", "film's_making": "The film is modelled by 8 cubic, periodic and stoichiometric cells of 174 atoms, with no surface and no hydrogen of their own. A learned potential cooled each from a melt, at 10 K/ps from 1,900 to 700 K, at no pressure. r²SCAN relaxed the cells to zero pressure, though a cube keeps a shear stress of about 1 GPa, and aged them: it put a vacancy (neutral, and +2) or a proton at each O, or a hydride beside each metal atom, relaxed, undid that and relaxed again, and kept any form that was over 0.04 eV lower with no O–O or metal–metal bond. A wider search can still find lower ones. A sputtered or ALD film isn't made so, and its structure may differ.", "known_errors": "Such a form is almost never the stable one, and many sites have none. Of about 2,100, 99% lay over the mean of the two neighbouring charges in HSE06, and a neutral H atom by 1.7 to 3.2 eV. In eight small radicals in r²SCAN, each element's largest principal values were on average within 3% of those of PySCF with all electrons. In another, whose spin lies in a p orbital of O, r²SCAN's isotropic part there was 50% too large, and HSE06's 4%. At a Zn with spin in its d shell, the core's term that is left out can exceed the isotropic coupling. In six defects' cells in r²SCAN, four k-points moved the largest isotropic coupling by at most 3%, though in three the gap closed, so a larger cell, which wasn't tried, might not hold the electron so. LAK's and HSE06's values are at r²SCAN's structure, and would differ at their own. No second code has repeated a film.", "lab_check": "Against the largest principal values at ten nuclei, of interstitial Zn in ZnSe, H in CaF₂, muonium in MgO and the radicals ZnH, GaO and InO, HSE06's median miss was 5%, with eight within 30%, which passes our bars of 15% and three quarters. r²SCAN's was 5%, and LAK's 6%. But the only Ga and In among them, in GaO and InO, were 46 and 68% too small in HSE06, 30 and 44% in r²SCAN, and 10 and 12% in LAK. We found no measured coupling of a vacancy, or in a film.", "series": "Hyperfine couplings: oxygen vacancies in amorphous Ga–Zn oxide (Ga:Zn = 5:1)", "cell": {"name": "cell 5, site 145", "atoms_with_no_defect": "Ga60 Zn12 O102", "side_Å": 12.83, "film's_density_g/cm³": 5.2}, "charge": "+1", "metals_about_the_vacant_site_in_the_perfect_film": "Ga3", "atoms_within_4_Å_of_the_defect_or_described_below,_by_their_numbers_in_this_cell,_xyz_in_Å": "the vacant site: 0.00 0.00 0.00; O 112: 1.79 -0.22 0.28; Ga 37: 1.01 1.41 0.88; O 167: -0.39 0.70 1.90; Ga 22: -1.86 0.60 0.79; Ga 44: -1.06 1.35 -1.63; Ga 54: 1.17 -1.63 1.29; O 125: 0.10 2.36 -0.45; O 78: -0.06 0.43 -2.97; O 134: 0.55 -2.44 -1.76; O 148: -0.45 -2.34 2.11; Ga 19: 1.04 -1.05 -2.87; O 154: -2.05 -2.70 -0.33; Ga 15: 3.27 0.27 -0.92; O 101: -2.51 2.30 0.26; O 75: -3.16 -0.57 1.21; O 143: 2.81 2.01 -0.87; O 86: 1.76 -1.23 3.04; O 129: 2.27 2.35 1.79; O 160: 1.78 -3.21 0.66; O 137: 2.76 -0.61 -2.44; Ga 28: -1.20 -3.02 -1.91; O 113: -2.78 0.96 -2.45; Zn 64: 1.46 3.19 -1.76; O 108: -1.93 -1.67 -3.01; Ga 8: -4.04 2.95 1.32; Ga 27: -4.74 0.18 1.88", "electrons": "one more than O²⁻, OH⁻, H⁻ and H₂ need", "spin's_spread": {"r²SCAN": 0.044, "LAK": 0.045, "HSE06": 0.041}, "atom_with_the_most_spin_in_its_sphere": {"r²SCAN": "Ga 22", "LAK": "Ga 22", "HSE06": "Ga 22"}, "nuclei,_which_are_any_H_and_the_atoms_with_the_most_spin_or_contact_density": [{"nucleus": "⁶⁹Ga of atom 22", "neighbours": "O at 1.79, 1.84 and 1.90 Å; nearest metal Ga at 2.66 Å", "from_the_defect_Å": 2.11, "in_the_perfect_film": "O at 1.80, 1.81, 1.88 and 1.92 Å; nearest metal Ga at 3.04 Å", "moved_from_there_Å": 2.0, "spin_in_s,_p_and_d": {"r²SCAN": "0.057 0.091 0.017", "LAK": "0.058 0.091 0.017", "HSE06": "0.059 0.095 0.019"}, "isotropic_coupling_MHz": {"r²SCAN": 1086, "LAK": 1081, "HSE06": 1094}, "principal_values_MHz": {"r²SCAN": [1019, 1022, 1215], "LAK": [1011, 1014, 1219], "HSE06": [1025, 1028, 1228]}}, {"nucleus": "⁶⁹Ga of atom 44", "neighbours": "O at 1.90, 1.91, 1.94 and 1.95 Å; nearest metal Ga at 2.66 Å", "from_the_defect_Å": 2.36, "in_the_perfect_film": "O at 1.87, 1.87, 1.90, 1.98 and 2.18 Å; nearest metal Ga at 2.88 Å", "moved_from_there_Å": 0.41, "spin_in_s,_p_and_d": {"r²SCAN": "0.050 0.059 0.018", "LAK": "0.050 0.058 0.018", "HSE06": "0.053 0.061 0.020"}, "isotropic_coupling_MHz": {"r²SCAN": 967, "LAK": 952, "HSE06": 995}, "principal_values_MHz": {"r²SCAN": [920, 925, 1057], "LAK": [903, 906, 1048], "HSE06": [947, 951, 1088]}}, {"nucleus": "¹⁷O of atom 125", "neighbours_(and_how_many_O_each_metal_has)": "Ga at 1.87 Å (4 O), Ga at 1.94 Å (4 O), Zn at 2.06 Å (4 O), Ga at 2.26 Å (5 O)", "from_the_defect_Å": 2.4, "in_the_perfect_film": "Ga at 1.86 Å (5 O), Ga at 1.87 Å (5 O), Ga at 2.06 Å (5 O), Zn at 2.43 Å (5 O)", "moved_from_there_Å": 0.4, "spin_in_s,_p_and_d": {"r²SCAN": "0.006 0.074 0.000", "LAK": "0.006 0.075 0.000", "HSE06": "0.006 0.073 0.000"}, "isotropic_coupling_MHz": {"r²SCAN": -51.3, "LAK": -53.8, "HSE06": -50.9}, "principal_values_MHz": {"r²SCAN": [-36.2, -36.3, -81.4], "LAK": [-39.4, -39.7, -82.4], "HSE06": [-35.9, -35.9, -81.0]}}, {"nucleus": "¹⁷O of atom 101", "neighbours_(and_how_many_O_each_metal_has)": "Ga at 1.90 Å (3 O), Ga at 1.91 Å (5 O), Ga at 1.97 Å (5 O)", "from_the_defect_Å": 3.41, "in_the_perfect_film": "Ga at 1.84 Å (4 O), Ga at 1.86 Å (5 O), Zn at 1.96 Å (4 O)", "moved_from_there_Å": 0.62, "spin_in_s,_p_and_d": {"r²SCAN": "0.007 0.061 0.000", "LAK": "0.007 0.060 0.000", "HSE06": "0.007 0.059 0.000"}, "isotropic_coupling_MHz": {"r²SCAN": -62.6, "LAK": -64.4, "HSE06": -63.1}, "principal_values_MHz": {"r²SCAN": [-49.9, -50.1, -87.7], "LAK": [-52.6, -52.7, -87.8], "HSE06": [-50.6, -50.8, -87.9]}}, {"nucleus": "⁶⁹Ga of atom 8", "neighbours": "O at 1.90, 1.91, 1.91, 1.97 and 2.01 Å; nearest metal Ga at 2.84 Å", "from_the_defect_Å": 5.17, "in_the_perfect_film": "O at 1.84, 1.87, 1.88 and 1.90 Å; nearest metal Ga at 2.81 Å", "moved_from_there_Å": 0.27, "spin_in_s,_p_and_d": {"r²SCAN": "0.002 0.002 0.001", "LAK": "0.002 0.002 0.001", "HSE06": "0.002 0.003 0.001"}, "isotropic_coupling_MHz": {"r²SCAN": 38.4, "LAK": 34.8, "HSE06": 32.7}, "principal_values_MHz": {"r²SCAN": [35.7, 36.3, 43.2], "LAK": [32.1, 32.6, 39.8], "HSE06": [30.1, 30.6, 37.5]}}, {"nucleus": "⁶⁹Ga of atom 27", "neighbours": "O at 1.83, 1.86, 1.87, 1.94 and 2.13 Å; nearest metal Ga at 2.91 Å", "from_the_defect_Å": 5.11, "in_the_perfect_film": "O at 1.84, 1.87, 1.90, 1.98 and 2.06 Å; nearest metal Ga at 2.81 Å", "moved_from_there_Å": 0.09, "spin_in_s,_p_and_d": {"r²SCAN": "0.002 0.001 0.001", "LAK": "0.002 0.001 0.001", "HSE06": "0.002 0.001 0.001"}, "isotropic_coupling_MHz": {"r²SCAN": 35.3, "LAK": 31.6, "HSE06": 29.9}, "principal_values_MHz": {"r²SCAN": [33.7, 34.2, 38.1], "LAK": [29.9, 30.3, 34.6], "HSE06": [28.4, 28.9, 32.5]}}], "ESR_pattern's_standard_deviation_mT": {"whole": {"r²SCAN": 58.3, "LAK": 57.8, "HSE06": 59.3}, "without_the_nucleus_that_adds_most": {"r²SCAN": 38.8, "LAK": 38.2, "HSE06": 39.9}}, "run_times": ["r²SCAN single point with spin, and hyperfine couplings, in VASP (173 atoms): 1,380 s on 16 vCPUs (Intel Xeon).", "LAK single point with spin, and hyperfine couplings, in VASP (173 atoms): 1,567 s on 16 vCPUs (Intel Xeon).", "HSE06 single point with spin, and hyperfine couplings, in VASP (173 atoms): 3,829 s on 32 vCPUs (Intel Xeon)."]}